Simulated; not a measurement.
{"formula": "LiSrN", "space_group": "P4_2/mmc", "property": "surface energy and band edges", "of": {"face": "(0 0 1)", "termination": "half a plane of LiN, with Sr at 1.77 Å beneath it as cut"}, "method": {"name": "r²SCAN on a slab, with HSE06 for the band edges that are marked so", "program": "dft", "known_error": "In our tests on ten faces, ionisation energies were on average 0.4 eV off in HSE06 and 0.8 in r²SCAN, and up to 1.1 and 1.7 too low (MgO), and seven faces' affinities 0.3 and 0.4 eV off on average, and up to 0.9 and 1.2; the surface energy is untested."}, "notes": ["The band edges given are the crystal's own.", "The surface stress is rough: in our test on one face of a metal, it went from 0.8 to 1.9 N/m with the mesh and the thickness.", "The cut leaves half of one plane on each side, and a face that ends in a whole plane can have very different values.", "The cut breaks 13.1 Sr–N (2.63 Å) and 6.5 Li–N (1.96 Å) bonds per nm², for the two new faces together.", "The slab is bare and stoichiometric. A learned potential (PET-OMat) chose its cut and starting positions, from which r²SCAN relaxed it, with its middle held. A reconstruction may have been missed."], "caution": "Some of these results are doubtful; see the notes after them.", "structure": {"cell": {"a": 3.911, "c": 7.059}, "sites": [["Li", "2a", 0, 0, 0], ["Sr", "2f", 0.5, 0.5, 0.25], ["N", "2c", 0, 0.5, 0]], "relaxed_in": "r²SCAN", "starting_structure": "a calculated one from the Materials Project", "slab": {"atoms": 36, "thickness_A": 21.2, "surface_cell": {"a": 3.91, "b": 7.82, "gamma": 90.0}}}, "values": {"surface_energy_J_per_m2": 0.92, "ionisation_energy_eV": 2.12, "electron_affinity_eV": 1.49, "ionisation_energy_hse06_eV": 1.99, "electron_affinity_hse06_eV": 0.84, "work_function_eV": 2.23, "gap_at_face_eV": 0.0, "tensile_surface_stress_averaged_over_directions_N_per_m": 1.0, "outer_atoms_move_out_from_slab_middle_A": {"Li": 0.65, "N": -1.15}}, "ground_state": {"method": "r²SCAN", "program": "dft", "energy_above_hull_meV_per_atom": 0, "magnetic_order": "none"}, "notes_on_the_results": {"notes": ["Those differ slightly, which adds to the error of any difference between the runs, and can by itself fail a check.", "Relaxing moves N atoms by up to 2.3 Å, so the values are of a face that has rearranged, and may no longer end as it was cut.", "The face has states of its own at the Fermi level. Moments or a larger reconstruction could open a gap and lower the energy.", "In the slab's middle the Fermi level lies 0.1 eV under the crystal's gap. In a thick crystal, charge would pass between the face and the inside and bend the bands, so the ionisation energy and the affinity may be too low by about as much.", "HSE06 was run on a mesh that is coarse for a slab with no gap, so its band edges are less sure.", "HSE06 changes the step in potential across the face by 0.7 eV, far more than usual, so its band edges are less sure.", "The remaining notes are on the crystal's structure and ground state.", "At its size, the gap in r²SCAN is typically 20 to 40% too narrow, by our tests, and can be under half the real one."]}, "run_times": {"this_property": ["The learned potential PET-OMat, first guess at the structure, which DFT may not use (6 atoms): 6 s on 4 vCPUs (AMD EPYC).", "The learned potential PET-OMat, screening and relaxations of candidate slabs, 3 runs (at most 128 atoms): from 54 s (1 face) to 9.3 min (12 faces) on 16 vCPUs (AMD EPYC), summing to 12 min.", "r²SCAN single point, 14 runs: from 16 s (12 atoms, 980 k-points) to 76 s (42 atoms, 98 k-points, cell with vacuum) on 16 vCPUs (AMD EPYC), summing to 8.8 min.", "r²SCAN single point, 7 runs: from 8 s (6 atoms, 288 k-points) to 33 s (6 atoms, 1,862 k-points) on 4 vCPUs (AMD EPYC), summing to 2.1 min.", "r²SCAN relaxation in a fixed cell, 9 runs (cell with vacuum): from 18 s (24 atoms, 18 k-points, 5 steps) to 91 s (72 atoms, 12 k-points, 7 steps) on 16 vCPUs (AMD EPYC), summing to 7.0 min.", "r²SCAN single point with band energies, 3 runs (16 k-points, bands at 21 k-points, cell with vacuum): from 58 s (72 atoms) to 1.9 min (84 atoms) on 16 vCPUs (AMD EPYC), summing to 4.5 min.", "r²SCAN single point with band energies, 2 runs (6 atoms, bands at 1 k-point): 6 s (128 k-points) and 6 s (216 k-points) on 4 vCPUs (AMD EPYC).", "HSE06 single point (6 atoms, 128 k-points): 6 s on 16 vCPUs (AMD EPYC).", "HSE06 single point, 3 runs (cell with vacuum): from 94 s (60 atoms, 5 k-points) to 2.3 min (48 atoms, 10 k-points) on 16 vCPUs (AMD EPYC), summing to 5.8 min.", "r²SCAN single point, 2 runs (98 k-points, cell with vacuum): 46 s (24 atoms) and 76 s (36 atoms) on 16 vCPUs (AMD EPYC).", "HSE06 single point (24 atoms, 18 k-points, cell with vacuum): 6.1 min on 16 vCPUs (AMD EPYC).", "Together these used 13 vCPU-hours.", "These runs were for 6 cuts of its faces together."]}}